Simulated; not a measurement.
{"formula": "Ca2Ti6O11N2", "space_group": "Cm", "property": "Bader charges", "method": {"name": "r²SCAN, with Bader's analysis of the density", "program": "our DFT code", "known_error": "In our tests on over 100 crystals, our DFT code's and VASP's mean charges of an element differed by 0.01 e in the median, and by about 0.3 e at most, in perchlorates, where our DFT code's match a calculation with all the electrons."}, "notes": ["Sites are numbered by element in the order of the structure's list, and are given only where an element's atoms differ by 0.05 e or more.", "A Bader charge is not an oxidation state: in a salt it's usually smaller, and in an alloy it also counts how the atoms share the space.", "Our own script averages the atoms' charges, and gives any maximum of the density on a bond between two like atoms of a non-metal or metalloid to those atoms.", "The remaining notes are on the crystal's structure and ground state.", "The gap in r²SCAN is typically 20 to 30% too narrow, by our tests."], "caution": "The crystal's structure or ground state is in some doubt; see the notes after the results.", "structure": {"cell": {"a": 14.824, "b": 3.735, "c": 9.497, "beta": 101.16}, "sites": [["Ca", "2a", 0, 0, 0], ["Ca", "2a", 0.0825, 0, 0.5377], ["Ti", "2a", 0.3088, 0, 0.0493], ["Ti", "2a", 0.3665, 0, 0.3762], ["Ti", "2a", 0.4213, 0, 0.6986], ["Ti", "2a", 0.6588, 0, 0.8742], ["Ti", "2a", 0.6914, 0, 0.2405], ["Ti", "2a", 0.7685, 0, 0.555], ["O", "2a", 0.1734, 0, 0.9176], ["O", "2a", 0.2284, 0, 0.2306], ["O", "2a", 0.2845, 0, 0.5771], ["O", "2a", 0.3792, 0, 0.922], ["O", "2a", 0.4074, 0, 0.2063], ["O", "2a", 0.5326, 0, 0.8315], ["O", "2a", 0.5893, 0, 0.1073], ["O", "2a", 0.6499, 0, 0.4153], ["O", "2a", 0.6758, 0, 0.6935], ["O", "2a", 0.7703, 0, 0.0481], ["O", "2a", 0.8881, 0, 0.706], ["N", "2a", 0.4688, 0, 0.5328], ["N", "2a", 0.8249, 0, 0.3929]], "relaxed_in": "r²SCAN", "starting_structure": "a calculated one from the Alexandria database"}, "values": {"mean_charges_e": {"Ca": 1.65, "Ti": 2.25, "O": -1.25, "N": -1.53}, "charges_of_unlike_sites_e": {"Ti1": 2.28, "Ti2": 2.15, "Ti3": 2.23, "Ti4": 2.3, "Ti5": 2.29, "Ti6": 2.26, "O1": -1.27, "O2": -1.3, "O3": -1.28, "O4": -1.2, "O5": -1.18, "O6": -1.24, "O7": -1.24, "O8": -1.27, "O9": -1.23, "O10": -1.29, "O11": -1.26}, "mean_basin_volumes_Å3": {"Ca": 13.4, "Ti": 7.2, "O": 14.3, "N": 15.0}}, "ground_state": {"method": "r²SCAN", "program": "our DFT code", "energy_above_hull_meV_per_atom": 88, "magnetic_order": "none"}, "notes_on_the_results": {"notes": ["The remaining notes are on the crystal's structure and ground state.", "Another structure of this formula, one from the Materials Project in space group Cm too but with its atoms arranged differently, lies 19 meV per atom below the crystal."]}, "run_times": {"this_property": ["Our DFT code, r²SCAN single point with Bader charges (21 atoms, 144 k-points): 23 s on 16 vCPUs (Intel Xeon)."]}}